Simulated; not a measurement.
{"formula": "CaScO(BO3)", "space_group": "Pnma", "property": "large polarons", "method": {"name": "r²SCAN, by Fröhlich's model and Feynman's solution of it, from the band masses, the Born charges and the vibrations at Γ", "program": "dft", "known_error": "In our tests on six simple semiconductors and halides, the electrons' coupling lay within 20% of the value that follows from measurements in five (listed by Devreese, arXiv:cond-mat/0004497) and was half of it in CuCl (whose measured phonon we took from memory), and holes, edges of d or f bands and compounds of Pb, Bi or Po weren't tested."}, "notes": ["Masses are in electron masses, at the polar phonons' energy from each band edge, and α is the Fröhlich coupling. The model leaves out short-range forces, which can trap a carrier whatever its α.", "The remaining notes are on the crystal's structure and ground state.", "The gap in r²SCAN is typically 20 to 30% too narrow, by our tests."], "caution": "Some of these results are doubtful; see the notes after them.", "values": {"electron_frohlich_coupling": 5.71, "electron_polaron_binding_meV": null, "electron_polaron_mass_m_e": null, "hole_frohlich_coupling": 5.84, "hole_polaron_binding_meV": null, "hole_polaron_mass_m_e": null, "mean_longitudinal_polar_phonon_meV": 69}, "structure": {"cell": {"a": 10.273, "b": 3.349, "c": 9.386}, "sites": [["Ca", "4c", 0.089, 0.25, 0.1563], ["Sc", "4c", 0.1085, 0.25, 0.5733], ["B", "4c", 0.1967, 0.25, 0.8649], ["O", "4c", 0.0028, 0.25, 0.3839], ["O", "4c", 0.0636, 0.25, 0.8751], ["O", "4c", 0.2577, 0.25, 0.7339], ["O", "4c", 0.2682, 0.25, 0.9897]], "relaxed_in": "r²SCAN", "starting_structure": "a measured one from the Crystallography Open Database"}, "ground_state": {"method": "r²SCAN", "program": "dft", "energy_above_hull_meV_per_atom": 0, "magnetic_order": "none"}, "notes_on_the_results": {"notes": ["ε∞ is 3.35 and ε₀ is 13.1, and 1/ε∞ − 1/ε₀, as a mean over directions, is 0.220. The longitudinal polar modes that screen most lie between 30 and 164 meV. One mean stands for them only roughly.", "Electrons, at Γ: the conductivity mass is 3.4, and α uses ⟨√m⟩² = 3.2. Summed over the polar modes, α is 5.71, and with a mean phonon of 69 meV the length √(ħ/2mω) is 4.2 Å. The polaron is bound by 436 meV, and its mass is 28. With the band's anisotropy, the coupling adds to the polaron's mass, to first order, as α = 7.30 would in a round band. By direction and band, the masses run from about 1.2 to 7.0 or more, so one mass stands for them only roughly. The polaron's binding and mass count as no value, since so strongly coupled a carrier may well trap itself and hop, which a large polaron's model doesn't describe.", "Holes, at Γ: the conductivity mass is 3.7, and α uses ⟨√m⟩² = 3.2. Summed over the polar modes, α is 5.84, and with a mean phonon of 68 meV the length √(ħ/2mω) is 4.2 Å. The polaron is bound by 442 meV, and its mass is 25. By direction and band, the masses run from about 1.8 to 5.5 or more, so one mass stands for them only roughly. The polaron's binding and mass count as no value, since so strongly coupled a carrier may well trap itself and hop, which a large polaron's model doesn't describe.", "Each band within 0.12 eV of an edge is calculated out to 0.4 Å⁻¹ from it, and interpolated smoothly between the calculated directions. The conductivity mass is from the carriers' mean squared speed in those bands, by Boltzmann's weights. Their kT is set to two fifths of the phonons' energy, so that a parabolic band's current would be carried at that energy.", "For the coupling and the range of masses, a band is taken as a parabola in each direction, which understates α and the polaron's mass where it flattens further out. Where it doesn't reach the phonons' energy, the parabola is fitted where it comes nearest to that, and is rough. In the coupling, a split-off band counts by its Boltzmann factor at 300 K, or is left out if it's over 0.04 eV away and flat in some direction. A polaron's mass is the conductivity mass times the factor that Feynman's whole solution gives for the ellipsoid that best fits its band."]}, "run_times": {"this_property": ["r²SCAN DFPT Γ-point phonons, permittivity and Born charges with their ground state (28 atoms, 32 k-points, 32-point k-mesh for the density and further k-points of its own for the field's response): 44 s on 16 vCPUs (AMD EPYC).", "r²SCAN single point with band energies (28 atoms, 32 k-points, bands at 56 k-points): 12 s on 16 vCPUs (AMD EPYC).", "Together these used 15 vCPU-minutes."]}}